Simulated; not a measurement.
{"formula": "Na3V5Se10", "space_group": "P1", "property": "a calculation that gave no result", "of": {"calculation": "a fit to the energies of spin orders", "settings": {"transition": "Curie"}}, "method": {"name": "a fit to the energies of spin orders, for the crystal as relaxed in r²SCAN", "program": "The DFT code for the ground state"}, "notes": ["The remaining notes are on the crystal's structure and ground state.", "r²SCAN can choose the wrong magnetic order, or give one to a crystal that really has none."], "caution": "The crystal's structure or ground state is in some doubt; see the notes after the results.", "structure": {"cell": {"a": 6.215, "b": 8.407, "c": 8.951, "alpha": 114.18, "beta": 96.58, "gamma": 103.42}, "sites": [["Na", "1a", 0, 0, 0], ["Na", "1a", 0.1363, 0.6211, 0.6315], ["Na", "1a", 0.5145, 0.377, 0.3885], ["V", "1a", 0.0157, 0.2962, 0.8065], ["V", "1a", 0.2944, 0.7122, 0.2227], ["V", "1a", 0.4791, 0.0915, 0.5987], ["V", "1a", 0.6553, 0.5205, 0.0237], ["V", "1a", 0.8268, 0.8875, 0.3951], ["Se", "1a", 0.0198, 0.6236, 0.9359], ["Se", "1a", 0.0986, 0.988, 0.6798], ["Se", "1a", 0.2056, 0.0111, 0.326], ["Se", "1a", 0.2931, 0.3833, 0.0882], ["Se", "1a", 0.4066, 0.4064, 0.7291], ["Se", "1a", 0.5094, 0.7723, 0.5035], ["Se", "1a", 0.6115, 0.8306, 0.1153], ["Se", "1a", 0.6852, 0.182, 0.8974], ["Se", "1a", 0.8164, 0.22, 0.5138], ["Se", "1a", 0.9134, 0.5864, 0.2944]], "relaxed_in": "r²SCAN", "starting_structure": "a calculated one from the Alexandria database"}, "ground_state": {"method": "r²SCAN", "program": "dft", "energy_above_hull_meV_per_atom": 0, "magnetic_order": "ferromagnetic", "kind_of_order_is_decided_in_this_method": false}, "notes_on_the_results": {"notes": ["The calculation in r²SCAN gave no ordering temperature. The couplings were to be fitted to the energies of collinear orders. 13 runs were made, in cells of up to 18 atoms, of which 2 are left out, for moments that changed their sizes or directions. The k-meshes have 48 points. That leaves too few to fix the couplings, so there are no values. Spins that turn over or change size with their order don't follow a Heisenberg model.", "The remaining notes are on the crystal's structure and ground state.", "The magnetic order is undecided, since the lowest states are too close to rank with confidence.", "Calculated moments can open a gap as narrow as this crystal's in one that is really a metal, as r²SCAN's do in TaSe₂, though a real gap may also be wider."]}, "run_times": {"this_calculation": ["r²SCAN single point, 13 runs (18 atoms, 48 k-points, spin-polarised): 15 s to 1.7 min each on 16 vCPUs, summing to 8.1 min."]}}